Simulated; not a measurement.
{"material": "amorphous Hf₇₀Al₂₅La₅ oxide", "family": "amorphous high-κ oxides", "design": {"base": "Hf", "second": "La", "second_percent": 5, "third": "Al", "third_percent": 25, "fourth": null, "fourth_percent": 0, "nitrogen": 0}, "nominal_atomic_percent": {"Al": 8.77, "Hf": 24.56, "La": 1.75, "O": 64.91}, "method": "One cell of this glass, which learned potentials quenched from the melt and DFT then relaxed. One cell's values scatter about the glass's. Springs kept the hot anions from pairing. So fast a quench leaves more disorder than a real glass has, and the composition may really crystallise or unmix. VASP then calculated the cells in r²SCAN+rVV10 at one k-point, without spin. A cell counts as relaxed if no force is over 0.15 eV/Å. A learned potential proposes how the ions follow a strain or a field, and directions in which it slides are pinned. That can leave one cell's modulus a fifth too high. The moduli are Voigt's averages, an upper bound. Neighbours are counted within 1.32 times the cation's usual distance to its three nearest anions, and their means are over the cations. The mean bond length averages each kind of bond's median. The formation energy is from the elements' crystals and molecules, whose runs had their own cutoff and k-meshes, with no correction. The electrons' responses are plain r²SCAN's. The spectrum is of independent electrons on a finer mesh, with the empty bands raised by HSE06's shift. Tauc's line is fitted where α is 30,000 to 200,000 per cm, and no gap is given where it ends well below the cells' lowest transitions. The index is at 633 nm, from ε∞ in a finite field, with that spectrum's dispersion.", "check_against_measurements": {"summary": "Against measurements on dense films and bulk glasses of oxides and oxynitrides, this method's mean error, and its root-mean-square error in a change, were: density 1% low and 5% (45 cases); Young's modulus 18% low and 21% (29 cases); index 1% high and 3% (34 cases); dielectric constant κ 3% low and 37% (76 cases); Tauc gap 13% low and 23% (31 cases, and 1 with no value). Over amorphous materials of all sorts, they were 1% high and 2% for 50 bond lengths, and 1% high and 13% for 53 coordination numbers. No formation energy or thermal conductivity was compared.", "properties": {"density": {"bar": "met", "least_change_taken_as_resolved": "12%"}, "Young's modulus": {"bar": "missed, with an error in a change of 21% (23% among films), against a bar of 11% and 64% for predicting no change", "least_change_taken_as_resolved": "26%"}, "refractive index": {"bar": "missed, with an error in a change of 4.1% among films, against a bar of 3.5% and 19% for predicting no change", "least_change_taken_as_resolved": "7%"}, "dielectric constant κ": {"bar": "missed, with an error in a change of 37% (45% among films), against a bar of 15% and 90% for predicting no change", "least_change_taken_as_resolved": "57%"}, "Tauc gap": {"bar": "missed, with an error in a change of 23%, against a bar of 9% and 39% for predicting no change", "least_change_taken_as_resolved": "26%"}, "mean bond length": {"bar": "missed, with an error in a change of 2.7% among films, against a bar of 2% and 22% for predicting no change", "least_change_taken_as_resolved": "4%"}, "mean coordination number": {"bar": "missed, with an error in a change of 13% (15% among films), against a bar of 10% and 69% for predicting no change", "least_change_taken_as_resolved": "17%"}}}, "atoms_in_the_cell": {"Al": 8, "Hf": 24, "La": 2, "O": 63}, "density_g_per_cm3": 8.342, "youngs_modulus_gpa": 158.651, "mean_coordination": 6.118, "mean_bond_length_angstrom": 2.084, "formation_energy_ev_per_atom": -3.636, "static_dielectric_constant": 19.472, "refractive_index": 2.036, "tauc_gap_ev": 5.702, "bulk_modulus_gpa": 145.083, "shear_modulus_gpa": 60.198, "electronic_dielectric_constant": 4.035, "hse06_gap_between_levels_at_gamma_ev": 5.412, "failures": [], "structure_from_the_learned_potential": {"cubic_cell_side_angstrom": 10.514, "positions_angstrom": {"Al": [[4.904, 3.145, 2.473], [1.389, 3.792, 10.085], [3.665, 8.113, 8.652], [9.083, 8.862, 4.82], [2.494, 6.68, 0.552], [4.909, 1.227, 10.243], [7.098, 0.812, 3.658], [1.774, 0.808, 9.241]], "Hf": [[8.067, 8.178, 2.108], [6.486, 3.345, 5.195], [2.953, 3.267, 5.248], [9.101, 5.879, 5.146], [10.229, 3.244, 7.473], [7.667, 3.001, 9.553], [0.114, 1.391, 4.746], [6.453, 9.038, 9.198], [1.346, 4.564, 2.534], [6.012, 8.306, 4.59], [9.524, 0.289, 9.791], [0.926, 9.062, 6.872], [6.268, 6.178, 7.456], [4.473, 6.026, 3.25], [0.648, 9.434, 1.769], [8.002, 0.482, 6.786], [4.215, 0.277, 7.051], [4.904, 8.88, 1.468], [1.693, 5.949, 7.48], [4.373, 3.681, 8.378], [6.337, 6.018, 0.507], [2.42, 1.671, 1.919], [1.453, 6.933, 4.33], [3.04, 10.011, 4.021]], "La": [[9.548, 6.455, 9.573], [8.772, 3.198, 2.325]], "O": [[8.055, 7.472, 4.127], [8.435, 6.496, 1.19], [1.846, 10.462, 5.608], [4.184, 8.256, 3.462], [8.69, 4.264, 8.431], [3.307, 1.58, 3.945], [7.496, 9.376, 5.584], [4.151, 2.24, 6.634], [1.243, 5.35, 0.598], [6.092, 4.174, 6.933], [1.16, 0.436, 0.375], [1.414, 8.051, 0.657], [0.832, 2.32, 9.011], [10.459, 5.851, 3.471], [1.612, 8.659, 3.445], [6.658, 8.219, 0.572], [8.734, 1.645, 8.357], [7.521, 4.294, 0.503], [2.394, 5.092, 4.545], [2.788, 6.677, 9.115], [10.323, 7.728, 5.419], [0.969, 2.978, 1.147], [4.643, 9.809, 5.359], [5.224, 7.923, 7.779], [8.306, 9.679, 8.561], [3.518, 1.053, 9.083], [9.801, 10.193, 5.907], [8.706, 1.834, 0.361], [5.48, 5.217, 9.209], [0.052, 5.053, 6.316], [0.663, 4.752, 8.746], [4.369, 8.945, 9.986], [6.138, 7.176, 2.648], [9.572, 9.14, 3.118], [5.392, 6.535, 5.229], [4.829, 3.962, 4.279], [1.105, 0.571, 3.054], [4.366, 1.997, 1.194], [4.298, 6.9, 0.964], [5.781, 2.431, 9.265], [6.076, 0.017, 0.129], [2.528, 6.327, 2.52], [0.342, 3.116, 3.65], [7.965, 4.383, 4.401], [7.243, 6.973, 9.141], [3.366, 10.229, 1.94], [2.23, 7.438, 6.145], [6.708, 1.346, 5.378], [2.841, 9.402, 7.779], [9.147, 2.214, 6.032], [1.248, 2.537, 6.104], [9.343, 9.305, 0.638], [0.517, 10.34, 8.441], [8.82, 1.196, 3.565], [6.04, 0.081, 7.757], [6.548, 9.755, 2.969], [3.098, 3.716, 9.798], [3.151, 4.582, 6.994], [8.007, 6.457, 6.666], [3.071, 3.571, 2.55], [0.392, 7.493, 8.069], [5.394, 4.77, 1.918], [6.449, 2.343, 3.009]]}}, "structure_relaxed_by_dft": {"cubic_cell_side_angstrom": 10.482, "positions_angstrom": {"Al": [[4.912, 3.135, 2.427], [1.293, 3.777, 10.1], [3.658, 8.053, 8.583], [9.053, 8.797, 4.83], [2.486, 6.7, 0.515], [4.828, 1.194, 10.213], [7.183, 0.847, 3.58], [1.735, 0.855, 9.267]], "Hf": [[8.046, 8.184, 2.101], [6.424, 3.303, 5.142], [2.83, 3.26, 5.185], [9.052, 5.848, 5.152], [10.151, 3.207, 7.476], [7.551, 3.029, 9.468], [0.214, 1.33, 4.831], [6.414, 9.006, 9.148], [1.425, 4.621, 2.515], [5.99, 8.269, 4.579], [9.478, 0.376, 9.775], [0.929, 9.027, 6.889], [6.229, 6.113, 7.406], [4.429, 5.976, 3.245], [0.644, 9.438, 1.769], [7.96, 0.456, 6.76], [4.163, 0.275, 7.009], [4.89, 8.86, 1.45], [1.663, 5.907, 7.46], [4.292, 3.635, 8.322], [6.299, 6.026, 0.5], [2.363, 1.749, 2.012], [1.442, 6.927, 4.323], [3.058, 9.977, 3.983]], "La": [[9.452, 6.41, 9.505], [8.731, 3.303, 2.244]], "O": [[8.04, 7.415, 4.112], [8.449, 6.5, 1.19], [1.859, 10.457, 5.595], [4.163, 8.204, 3.465], [8.603, 4.294, 8.359], [3.388, 1.598, 3.895], [7.485, 9.288, 5.613], [4.108, 2.228, 6.572], [1.268, 5.355, 0.567], [6.069, 4.099, 6.91], [1.187, 0.515, 0.454], [1.418, 8.081, 0.621], [0.632, 2.281, 9.132], [10.434, 5.702, 3.504], [1.601, 8.638, 3.447], [6.652, 8.204, 0.563], [8.638, 1.681, 8.311], [7.526, 4.336, 0.447], [2.548, 5.181, 4.463], [2.779, 6.629, 9.077], [10.288, 7.667, 5.416], [0.788, 3.052, 1.252], [4.64, 9.777, 5.331], [5.206, 7.875, 7.708], [8.275, 9.686, 8.57], [3.47, 0.994, 9.025], [9.784, 10.129, 5.906], [8.573, 1.887, 0.346], [5.419, 5.157, 9.166], [0.076, 5.007, 6.275], [0.624, 4.712, 8.722], [4.357, 8.874, 9.923], [6.115, 7.199, 2.635], [9.544, 9.126, 3.148], [5.413, 6.474, 5.228], [4.779, 3.922, 4.235], [1.129, 0.529, 3.096], [4.324, 1.958, 1.202], [4.292, 6.855, 0.947], [5.684, 2.394, 9.231], [6.0, 10.471, 0.143], [2.493, 6.39, 2.465], [1.072, 2.98, 3.831], [7.943, 4.337, 4.406], [7.16, 6.941, 9.114], [3.358, 10.198, 1.943], [2.216, 7.395, 6.133], [6.738, 1.314, 5.303], [2.832, 9.325, 7.714], [9.157, 2.17, 5.996], [1.254, 2.454, 6.303], [9.305, 9.371, 0.67], [0.528, 10.322, 8.447], [8.905, 1.317, 3.507], [6.004, 0.077, 7.708], [6.587, 9.744, 2.975], [2.976, 3.559, 9.723], [3.11, 4.57, 6.935], [7.993, 6.449, 6.681], [3.16, 3.685, 2.365], [0.381, 7.468, 8.053], [5.48, 4.77, 1.946], [6.473, 2.359, 2.953]]}}, "run_times": ["melt and quench on the learned potential PET-MAD-S 1.6 (with VASP's single points, to correct its pressure), 6 runs (97 to 102 atoms): 5,649 to 12,296 s each on 4 vCPUs (AMD EPYC).", "r²SCAN+rVV10 relaxation in VASP, 6 runs (97 to 102 atoms): 213 to 1,066 s each on 16 vCPUs (AMD EPYC, Intel Xeon).", "r²SCAN response to a field in VASP, 4 runs (97 to 102 atoms): 1,352 to 1,751 s each on 16 vCPUs (AMD EPYC).", "r²SCAN+rVV10 force constants in VASP, 4 runs (97 to 102 atoms): 333 to 793 s each on 16 vCPUs (AMD EPYC).", "r²SCAN+rVV10 elastic constants in VASP, 6 runs (97 to 102 atoms): 483 to 1,738 s each on 16 vCPUs (AMD EPYC).", "HSE06 levels in VASP, 4 runs (97 to 102 atoms): 177 to 344 s each on 16 vCPUs (AMD EPYC, Intel Xeon).", "r²SCAN optical spectrum in VASP, 4 runs (97 to 102 atoms): 323 to 1,186 s each on 16 vCPUs (AMD EPYC)."]}